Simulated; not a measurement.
{"formula": "BaIrO5", "space_group": "P-1", "property": "dielectric response", "method": {"name": "PBEsol+U (U = 2.5 eV on Ir) perturbation theory, at 0 K", "program": "dft", "known_error": "In our tests of PBEsol on magnetic insulators, nearly all with a U, the electronic permittivity was typically 17% above the measured one (17 crystals, whose mean errors ran from 5 to 40%), and the static one typically 15% off, mostly too high, and at worst by about 43% (19, many measured at room temperature), but no tested crystal had a moment on a 4d or 5d metal."}, "notes": ["The values leave out spin–orbit coupling.", "The remaining notes are on the crystal's structure and ground state.", "r²SCAN can choose the wrong magnetic order, or give one to a crystal that really has none."], "caution": "The crystal's structure or ground state is in some doubt; see the notes after the results.", "values": {"static_permittivity": null, "electronic_permittivity": null, "ionic_permittivity": null, "refractive_index": null, "principal_refractive_indices": null, "birefringence": null, "reflectance_below_the_gap": null, "electronic_polarisability_Å3_per_formula_unit": null, "static_permittivity_tensor": null, "electronic_permittivity_tensor": null, "born_charges_e": null, "infrared_active_frequencies_cm-1": null, "permittivity_that_each_adds": null, "other_optical_frequencies_cm-1": null, "highest_polar_longitudinal_frequency_cm-1": null}, "structure": {"cell": {"a": 4.829, "b": 5.958, "c": 6.913, "alpha": 78.86, "beta": 83.51, "gamma": 89.91}, "sites": [["Ba", "2i", 0.1154, 0.2105, 0.1823], ["Ir", "2i", 0.4539, 0.6832, 0.3132], ["O", "2i", 0.1787, 0.7108, 0.1503], ["O", "2i", 0.2614, 0.8355, 0.4815], ["O", "2i", 0.2837, 0.396, 0.4865], ["O", "2i", 0.343, 0.0675, 0.8244], ["O", "2i", 0.3587, 0.5126, 0.8224]], "relaxed_in": "r²SCAN", "starting_structure": "a calculated one from the Alexandria database"}, "ground_state": {"method": "r²SCAN", "program": "dft", "energy_above_hull_meV_per_atom": 127, "magnetic_order": "antiferromagnetic"}, "notes_on_the_results": {"notes": ["No permittivity is given. In r²SCAN the gap is under 0.3 eV, so the crystal was relaxed again in PBEsol+U, with a U of 2.5 eV on Ir. These results are for that crystal, and the structure that is given is the one from which it began. The new cell is 2.7% smaller. In PBEsol+U the crystal has no gap, so it screens a steady field completely.", "The remaining notes are on the crystal's structure and ground state.", "In r²SCAN, a gap as narrow as this crystal's is often half the real one, or less."]}, "run_times": {"this_property": ["PBEsol+U single point, 5 runs (28 atoms, spin-polarised): from 9 s (3×3×3 k-mesh) to 50 s (294 k-points) on 16 vCPUs, summing to 1.7 min.", "PBEsol+U search for the lowest filling of the orbitals (28 atoms, 8 k-points, spin-polarised, light settings): 13 s on 4 vCPUs (AMD EPYC).", "PBEsol+U relaxation (28 atoms, 5×5×5 k-mesh, spin-polarised, 9 steps): 87 s on 16 vCPUs (AMD EPYC).", "PBEsol+U single point with band energies, 2 runs (28 atoms, 294 k-points, spin-polarised): 62 s (bands at 29 k-points) and 1.7 min (bands at 373 k-points) on 16 vCPUs (AMD EPYC).", "Together these used 95 vCPU-minutes."]}}